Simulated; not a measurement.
{"fragment": "CH3CHCH2", "formula": "C3H6", "face": "Pt(111)", "about": "Part of a network of reactions for the thermal atomic layer deposition of Pt on itself. The slab was cut from the crystal at rev-vdW-DF2's lattice (a = 3.954 Å), and is 6.8 Å thick, with its lowest 50% of atoms held. In rev-vdW-DF2's tests of this slab with Cl, CO and an adatom, a finer k-mesh than the energies' moved an energy of adsorption by up to 0.02 eV (1.5%), a wider cell (where the site was the same) by 0.03 eV (1.7%), and more held layers by 0.04 eV (2.7%), where the percentages are of those energies' mean size.", "method": "Plane-wave PAW DFT. rev-vdW-DF2 made the structures and vibrations, from starts that learned potentials proposed, and r²SCAN+rVV10, optB88-vdW and RPBE are single points on those structures. optB88-vdW is close kin to rev-vdW-DF2, so their agreement shows little, and RPBE has no dispersion, so it binds large fragments too weakly. A star marks what is adsorbed. Each fragment is alone in its cell on a clean face, where a film that grows is crowded and rough. Energies are electronic, with no zero-point energy unless they say so. The slab is Pt76, with its lowest 38 atoms held, in a cell of 1.29 nm² by 25 Å, with a dipole correction. Its k-mesh is 2×2 shifted for structures and 3×3 shifted for energies, which are extrapolated from a Gaussian smearing of 0.2 eV. Each energy had a search for lower electronic states. rev-vdW-DF2's also tested for a magnet, and the other methods have spin only where it found one. Free molecules and solids were relaxed in rev-vdW-DF2 too, in cells and meshes of their own, and each method has one cutoff for them and the slab. Atoms count as bonded within 1.22 times the sum of their covalent radii plus 0.1 Å, and hollows of different stacking aren't told apart. Wavenumbers are with the slab held still, so by the reduced mass the stretch of a bond to one of its atoms is too low, by up to about half where that atom is much the lighter.", "search": "The learned potential PET-MAD relaxed 112 starts, which were made by docking it at random sites. It then tried 64 changes to the lowest. Another learned potential relaxed 144 more starts. DFT relaxed 3 of the proposed structures.", "known_errors": ["Against 9 binding energies of H, O and small molecules on Ru, Rh and Ir, derived from measurements, the mean absolute error was 0.33 eV (29% of the mean size) in rev-vdW-DF2, 0.49 (43%) in r²SCAN+rVV10, 0.33 (29%) in optB88-vdW and 0.29 (25%) in RPBE. In rev-vdW-DF2, all of them were too strong. RPBE's error is mostly that of NH₃ and two alkanes, which it binds too weakly or not at all. In rev-vdW-DF2, 7 differences between them of over 0.2 eV (0.61 on average) were 25% off, and 100% had the right sign. So rev-vdW-DF2 missed our pass mark (0.2 eV and 25%, with differences under 50% off and 85% right in sign). Trends between faces are barely tested. No measured case had a halogen, a precursor or a large ligand, or was on Mo or a compound.", "A random 75 early fragments were searched again, about three times as hard and from another seed. In rev-vdW-DF2 that found a state over 0.1 eV lower (3% of a mean formation energy) in 6 of them, by at most 0.8 eV. The larger ones among them had had about 50 to 65 starts on PET-MAD, where later ones have 112."], "adsorption_energy_eV": {"reaction": "CH3CHCH2(g) → CH3CHCH2*", "rev-vdW-DF2": -1.5, "r²SCAN+rVV10": -1.8, "optB88-vdW": -1.48, "RPBE": -0.51, "range": "1.29 eV, 98% of their mean size (0.32 eV without RPBE)", "signs": "agree"}, "formation_energy_eV": {"reaction": "3 CH4(g) → CH3CHCH2* + 3 H2(g)", "rev-vdW-DF2": 1.34, "r²SCAN+rVV10": 1.37, "optB88-vdW": 1.32, "RPBE": 2.53, "range": "1.21 eV, 74% of their mean size (0.05 eV without RPBE)", "signs": "agree"}, "desorption": {"about": "Whole, by detailed balance with an ideal gas, assuming that every collision sticks with no barrier, on 15 sites a nm². It may react sooner. The adsorbate's atoms vibrate harmonically on a rigid slab, with imaginary modes and those under 50 cm⁻¹ raised to that, which understates the entropy of what is loosely bound.", "°C": [200, 300, 400], "rev-vdW-DF2_zero_point_change_on_adsorbing_eV": 0.05, "free_energy_of_adsorption_at_10_Pa_eV": {"rev-vdW-DF2": [-0.16, 0.11, 0.38], "r²SCAN+rVV10": [-0.46, -0.18, 0.08], "optB88-vdW": [-0.14, 0.13, 0.4]}, "log10_rate_constant_per_s": {"rev-vdW-DF2": [2.4, 5.1, 6.9], "r²SCAN+rVV10": [-0.8, 2.4, 4.6], "optB88-vdW": [2.6, 5.2, 7.0], "range": [3.4, 2.8, 2.4]}, "unbound_at_this_structure_or_too_weakly_bound_for_a_rate_in": ["RPBE"]}, "in_rev-vdW-DF2": {"bonded": "C to 1 Pt (×2)", "bonds_to_the_slab_Å": {"C1–Pt(s)": [2.11], "C4–Pt(s)": [2.13]}, "own_bonds_Å": {"C1–H2": 1.1, "C1–H3": 1.1, "C1–C4": 1.49, "C4–H5": 1.1, "C4–C6": 1.51, "C6–H7": 1.1, "C6–H8": 1.1, "C6–H9": 1.11}, "bader_charge_e": 0.09, "bader_charges_e": {"C1": -0.06, "H2": 0.04, "H3": 0.04, "C4": -0.03, "H5": 0.04, "C6": 0.02, "H7": 0.01, "H8": 0.02, "H9": 0.01}, "work_function_eV": {"clean": 5.95, "with_it": 5.36}, "d_band_centre_of_the_bonded_atoms_when_clean_eV": -2.18, "largest_move_of_a_slab_atom_Å": 0.18, "wavenumbers_cm-1": "62 104 152 230 251 370 429 549 714 865 910 959 1007 1034 1087 1155 1300 1344 1393 1414 1424 2898 2948 2951 2967 3010 3024", "poses_and_their_eV_above_it_on_the_structures_mesh": [["C to 1 Pt (×2)", 0.0], ["C to 1 Pt (×2)", 0.26]], "structure_Å": "C1 0.00 0.00 2.17; H2 -0.81 -0.63 2.57; H3 -0.02 1.01 2.59; C4 1.35 -0.63 2.22; H5 1.30 -1.70 2.49; C6 2.41 0.11 3.01; H7 2.48 1.17 2.70; H8 3.40 -0.35 2.91; H9 2.13 0.09 4.08; Pt(s) -0.58 0.27 0.16; Pt(s) 1.94 -0.82 0.18"}, "run_times": ["a search for a fragment's poses with the learned potential PET-MAD (85 atoms): 558 s on 16 vCPUs (Intel Xeon).", "relaxations with a learned potential, and not DFT (85 atoms): 11 s on one shared H100.", "rev-vdW-DF2 relaxation of a slab, 4 runs (76 to 85 atoms): 85 to 450 s each on 16 vCPUs (AMD EPYC, Intel Xeon).", "rev-vdW-DF2 single point on a slab, with a search for lower electronic states, 3 runs (76 to 85 atoms): 26 to 1,503 s each on 16 vCPUs (AMD EPYC, Intel Xeon).", "r²SCAN+rVV10 single point on a slab, with a search for lower electronic states, 2 runs (76 to 85 atoms): 201 to 318 s each on 16 vCPUs (AMD EPYC).", "optB88-vdW single point on a slab, with a search for lower electronic states, 2 runs (76 to 85 atoms): 106 to 136 s each on 16 vCPUs (AMD EPYC).", "RPBE single point on a slab, with a search for lower electronic states, 2 runs (76 to 85 atoms): 88 to 122 s each on 16 vCPUs (AMD EPYC, Intel Xeon).", "rev-vdW-DF2 force constants of an adsorbate by finite differences in the DFT code, 2 runs (85 atoms): 695 to 1,055 s each on 16 vCPUs (AMD EPYC)."]}